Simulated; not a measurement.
{"formula": "CsLaNb2O7", "space_group": "P4/mmm", "property": "band gap", "method": {"name": "HSE06, without phonons or spin–orbit coupling, but for the values that name the coupling", "program": "dft", "known_error": "In our tests on 25 oxides of early transition metals to which it gave 2 to 4 eV, HSE06 missed the measured gap, mostly an edge of absorption, by 0.4 eV on average, and was usually too wide."}, "values": {"band_gap_eV": 3.07, "gap_type": "indirect", "valence_top_at": "M", "conduction_bottom_at": "Γ", "least_direct_gap_eV": 3.35, "least_direct_gap_at": "Γ", "band_gap_with_spin_orbit_eV": 3.07}, "structure": {"cell": {"a": 3.901, "c": 11.359}, "sites": [["Cs", "1a", 0, 0, 0], ["La", "1b", 0, 0, 0.5], ["Nb", "2h", 0.5, 0.5, 0.3002], ["O", "1d", 0.5, 0.5, 0.5], ["O", "2h", 0.5, 0.5, 0.1441], ["O", "4i", 0, 0.5, 0.3372]], "relaxed_in": "r²SCAN", "starting_structure": "a measured one from the Crystallography Open Database"}, "ground_state": {"method": "r²SCAN", "program": "dft", "energy_above_hull_meV_per_atom": 10, "band_gap_eV": 2.08, "magnetic_order": "none"}, "notes_on_the_results": {"notes": ["Spin–orbit coupling doesn't change the gap in r²SCAN on this structure, and so is taken not to change HSE06's."]}, "run_times": {"this_property": ["HSE06 single point with band energies (11 atoms, 50 k-points, bands at 3 k-points): 46 s on 16 vCPUs (AMD EPYC).", "r²SCAN+SOC single point with band energies (11 atoms, 50 k-points, with a search for the band edges): 70 s on 16 vCPUs (AMD EPYC).", "Together these used 31 vCPU-minutes.", "Of these, the runs added for a study of the band edges with spin–orbit coupling used 19 vCPU-minutes."]}}